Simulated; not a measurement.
{"formula": "MgNb4VO12", "space_group": "P1", "property": "relaxed structure and formation energy", "method": {"name": "r²SCAN+U (U = 1 eV on V)", "program": "dft", "known_error": "On oxides and halides with a U in our tests, it missed measured formation enthalpies by 0.03 eV per atom and volumes by 1% on average. Its competing phases and elements may have used any of our builds. Put on one zero, their energies agreed within 0.13 meV per atom in nine of ten, but about one magnetic run in fifty ended in another state."}, "notes": ["The hull is built from a list of measured and predicted phases of these elements, in the same method. Most of those were relaxed by a learned potential and then loosely by DFT, which in a few left the potential's cell as it was.", "The energies of the metals with a U, and of O₂, F₂ and Cl₂, each have a shift that is fitted to measured formation enthalpies.", "A label such as Nb1 counts that element's sites, in the structure's order.", "The formation energy is relative to hcp Mg, bcc Nb, V's fitted energy and O₂'s fitted energy.", "The relaxed crystal is itself among the listed phases, one from the Materials Project.", "In our tests on oxides, the gap in r²SCAN with a U missed measured ones by 0.5 eV on average, and was about as often too wide as too narrow.", "r²SCAN+U can choose the wrong magnetic order, or give one to a crystal that really has none."], "caution": "Some of these results are doubtful; see the notes after them.", "values": {"formation_energy_eV_per_atom": -2.885, "energy_above_hull_meV_per_atom": 98, "band_gap_eV": 0.78, "density_g_per_cm3": 4.85, "volume_Å3_per_atom": 12.16, "magnetic_order": "antiferromagnetic", "kind_of_order_is_decided_in_this_method": true, "net_moment_μB_per_formula_unit": 0.0, "dimensions_of_bonding": 3, "is_polar": true, "nearest_neighbours_Å": {"Nb–O": 1.82, "Mg–O": 1.97, "V–O": 2.06}, "neighbours": {"Mg": "6 O at 1.97 to 2.34 Å [MgO₆ octahedron, uneven bonds, angles 72 to 118°]", "Nb1, Nb2, Nb3 and Nb4": "6 O at 1.82 to 2.23 Å [NbO₆ octahedron, uneven bonds, angles 76 to 103°]", "V": "6 O at 2.06 to 2.14 Å [VO₆ octahedron, angles 79 to 107°]", "O1, O6 and O8": "2 Nb at 1.93 to 2.06 Å and 1 V at 2.08 to 2.10 Å", "O2, O7 and O12": "2 Nb at 1.90 to 2.07 Å and 1 Mg at 2.00 to 2.09 Å", "O3": "2 Nb at 1.90 and 2.23 Å and 1 Mg at 1.97 Å", "O4 and O10": "2 Nb at 1.95 to 2.14 Å, 1 V at 2.12 to 2.14 Å and 1 Mg at 2.30 to 2.34 Å", "O5 and O11": "2 Nb (1 at 1.82 and 1 at 2.06 to 2.08 Å) (142 to 146° apart)", "O9": "2 Nb at 1.91 and 2.23 Å and 1 V at 2.06 Å"}, "shortest_distances_of_other_pairs_Å": {"Nb–V": 2.7, "Mg–Nb": 2.87, "Nb–Nb": 3.64}, "lowest_mixture_of_other_formulas": [{"formula": "MgNb2O6", "space_group": "Pbcn", "share_of_atoms": 0.5, "formation_energy_eV_per_atom": -3.091, "structure_is_from": "the Materials Project"}, {"formula": "Nb2VO6", "space_group": "P2_1/c", "share_of_atoms": 0.5, "formation_energy_eV_per_atom": -2.875, "structure_is_from": "our own calculations"}], "energy_above_that_mixture_meV_per_atom": 98}, "structure": {"cell": {"a": 5.194, "b": 5.596, "c": 7.556, "alpha": 94.47, "beta": 90.79, "gamma": 89.82}, "sites": [["Mg", "1a", -0.005, -0.011, 0.0053], ["Nb", "1a", 0.0103, 0.5764, 0.2075], ["Nb", "1a", -0.0251, 0.579, 0.7003], ["Nb", "1a", 0.4682, 0.1145, 0.7328], ["Nb", "1a", 0.5111, 0.1215, 0.2251], ["V", "1a", 0.4977, 0.7289, 0.4117], ["O", "1a", 0.1362, 0.5939, 0.4658], ["O", "1a", 0.1709, 0.2676, 0.1471], ["O", "1a", 0.1925, 0.9117, 0.7869], ["O", "1a", 0.2881, 0.8021, 0.1793], ["O", "1a", 0.3004, 0.3995, 0.7739], ["O", "1a", 0.4033, 0.0866, 0.4721], ["O", "1a", 0.6336, 0.1037, 0.9782], ["O", "1a", 0.6764, 0.4243, 0.2892], ["O", "1a", 0.6931, 0.786, 0.6509], ["O", "1a", 0.7896, 0.8929, 0.2644], ["O", "1a", 0.8012, 0.2966, 0.6753], ["O", "1a", 0.9099, 0.6243, 0.9702]], "relaxed_in": "r²SCAN+U (U = 1 eV on V)", "before_relaxation": {"source": "a calculated one from the Materials Project", "space_group": "P1", "cell": {"a": 5.282, "b": 5.654, "c": 7.77, "alpha": 94.36, "beta": 90.76, "gamma": 90.09}, "sites": [["Mg", "1a", 0, 0, 0], ["Nb", "1a", 0.0015, 0.5815, 0.1997], ["Nb", "1a", 0.005, 0.6131, 0.6952], ["Nb", "1a", 0.5035, 0.1323, 0.7249], ["Nb", "1a", 0.5085, 0.1203, 0.2219], ["V", "1a", 0.5012, 0.7274, 0.4123], ["O", "1a", 0.1385, 0.5918, 0.4656], ["O", "1a", 0.1707, 0.2697, 0.1484], ["O", "1a", 0.1934, 0.8983, 0.787], ["O", "1a", 0.2848, 0.8042, 0.183], ["O", "1a", 0.2937, 0.3881, 0.7723], ["O", "1a", 0.4135, 0.0878, 0.4731], ["O", "1a", 0.6311, 0.0964, 0.9807], ["O", "1a", 0.6753, 0.4225, 0.2876], ["O", "1a", 0.6985, 0.7837, 0.6483], ["O", "1a", 0.7874, 0.8904, 0.2651], ["O", "1a", 0.8019, 0.3067, 0.6898], ["O", "1a", 0.9101, 0.6275, 0.972]]}}, "notes_on_the_results": {"notes": ["DFT reaches this structure both by itself and after a learned potential has taken the relaxation's first steps. No distortion of lower symmetry was looked for, except any that an order of spins or orbitals brings, so the crystal may be unstable against one.", "Through its 6 O, Mg shares a face with 1 Nb, edges with 3 Nb, and corners with 3 Nb and 2 V. Through its 6 O, each Nb shares faces with 0 to 1 Mg and 0 to 1 V, edges with 0 to 2 Mg and 0 to 2 V, and corners with 0 to 2 Mg, 6 Nb (Nb–O–Nb 132 to 158°) and 0 to 2 V. Through its 6 O, V shares a face with 1 Nb, edges with 3 Nb, and corners with 2 Mg and 3 Nb.", "Another structure of this formula, one from the Materials Project in space group P1 too but with its atoms arranged differently, lies 33 meV per atom below the crystal. That structure has a formation energy of −2.918 eV per atom and 12.1 Å³ per atom, and is listed with 18 atoms in its primitive cell. On its own mesh of k-points, that structure's gap is 0.4 eV in r²SCAN+U (a full calculation may find another magnetic order, and a gap that differs by about 1 eV).", "Occupations of the d shells' natural orbitals, out of 1 for each spin, with U = 1 eV on V: V, majority 0.95, 0.94, 0.77, 0.18, 0.17 and minority 0.15 × 2, 0.06, 0.05 × 2.", "The electrons with a U may settle in several states, and this is the lowest that a search found in this cell.", "Whether the band gap is direct is left open, since the calculated cell, of 36 atoms, is nearly 4 copies of a smaller one, whose bands it folds together."]}, "run_times": {"relaxation_and_ground_state": ["The learned potential PET-OMat, first guess at the structure, which DFT may not use (18 atoms): 12 s on 4 vCPUs (AMD EPYC).", "r²SCAN+U single point, 19 runs: from 12 s (36 atoms, 16 k-points, spin-polarised, light settings) to 87 s (18 atoms, 420 k-points) on 16 vCPUs, summing to 11 min.", "r²SCAN+U single point (18 atoms, 60 k-points, light settings): 20 s on 4 vCPUs (Intel Xeon).", "r²SCAN+U relaxation, 4 runs (18 atoms): from 19 s (192 k-points, 2 steps) to 98 s (80 k-points, spin-polarised, 7 steps) on 16 vCPUs (Intel Xeon), summing to 3.0 min.", "r²SCAN+U search for the lowest filling of the orbitals, 2 runs (spin-polarised, light settings): 22 s (18 atoms, 12 k-points) and 37 s (36 atoms, 8 k-points) on 4 vCPUs (Intel Xeon).", "r²SCAN+U single point with band energies, 2 runs (36 atoms, 96 k-points, spin-polarised): 2.9 min (bands at 76 k-points) and 5.0 min (bands at 189 k-points) on 16 vCPUs (Intel Xeon).", "Together these used 6.0 vCPU-hours."]}}